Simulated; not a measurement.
{"formula": "Cu2HgSnTe4", "space_group": "I-42m", "property": "core-level shift in X-ray photoemission", "of": {"line": "Sn 3d", "reference": "white tin, in space group 141"}, "method": {"name": "r²SCAN without spin–orbit coupling, with a core electron lifted to the Fermi level on one atom in a supercell of 64 atoms, and the valence electrons relaxed (ΔSCF). Our own script subtracts the reference crystal's result", "program": "VASP 6.6.1", "known_error": "In our tests on 43 lines of metals it missed the measured shifts by 0.3 eV on average, and Pd's and Pt's in intermetallics were about 0.6 too high."}, "notes": ["A positive shift is a higher binding energy than the reference's. The initial-state part is from the level's depth in the ground state, and the screening part is positive where the hole is screened less well than in the reference. Satellites, vibrations and surfaces are left out.", "The level's depth is from the crystal's own cell, and the screening part from two runs of the supercell with the same settings, with the hole and without. There the hole's atom is a species of its own, and the others may have softer PAW files.", "The reference was calculated at its measured structure.", "The remaining notes are on the crystal's structure and ground state.", "r²SCAN+rVV10 puts Cu's and Ag's filled d levels too high, so such a compound's gap is typically 0.6 to 1.1 eV too narrow, and can close."], "caution": "Some of these results are doubtful; see the notes after them.", "values": {"binding_energy_from_the_fermi_level_eV": 486.09, "binding_energy_shift_eV": 1.19, "initial_state_part_eV": 0.79, "screening_part_eV": 0.4, "counted_from": "the Fermi level", "reference_counted_from": "the Fermi level"}, "structure": {"cell": {"a": 6.222, "c": 12.291}, "sites": [["Cu", "4d", 0, 0.5, 0.25], ["Hg", "2a", 0, 0, 0], ["Sn", "2b", 0, 0, 0.5], ["Te", "8i", 0.2476, 0.2476, 0.3574]], "relaxed_in": "r²SCAN+rVV10", "starting_structure": "a calculated one from the Materials Project"}, "ground_state": {"method": "r²SCAN+rVV10", "program": "our DFT code", "energy_above_hull_meV_per_atom": 2, "magnetic_order": "none"}, "notes_on_the_results": {"notes": ["The supercell has few carriers with which to screen the hole, and its Fermi level rises by 0.2 eV, so the energy may be too high by up to that much."]}, "run_times": {"this_property": ["VASP, r²SCAN ground state with its core levels, 2 runs: 51 s (2 atoms, 4,320 k-points) and 65 s (8 atoms, 392 k-points) on 16 vCPUs (AMD EPYC).", "VASP, r²SCAN ΔSCF core-level binding energy from a ground state and a core-hole run, 2 runs: 2.8 min (32 atoms, 3×3×3 k-mesh) and 13 min (64 atoms, 16 k-points) on 16 vCPUs (AMD EPYC).", "Together these used 4.6 vCPU-hours.", "Its runs, timed or not, include those on its reference."]}}